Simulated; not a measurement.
{"formula": "Ba2Sn2As2P", "space_group": "C2/m", "property": "Mössbauer parameters", "of": {"nucleus": "119Sn"}, "method": {"name": "r²SCAN+rVV10", "program": "dft", "known_error": "In our tests its isomer shifts missed 27 measured ones by 0.12 mm/s on average, and its splittings were typically a quarter off, and too large for tin(II)."}, "notes": ["The parameters are for atoms at rest. Velocities are for the γ ray of 23.87 keV. The splitting has the sign of eQVzz, for the excited level's tabulated quadrupole moment Q of −132 mb (Stone, IAEA, INDC(NDS)-0833, 2021).", "The isomer shift is against CaSnO₃ or SnO₂, from the density at the nucleus by a straight line that is fitted to the measured shifts of 27 sites. How well it ranks similar crystals hasn't been tested.", "Spin–orbit coupling is left out, which can move the gradients at and beside Sn. In our tests it moved some heavy elements' by next to nothing, and Bi's in Bi₂Se₃ by over half."], "structure": {"cell": {"a": 12.78, "b": 4.038, "c": 9.207, "beta": 119.86}, "sites": [["Ba", "4i", 0.4498, 0, 0.6969], ["Sn", "4i", 0.2301, 0, 0.1265], ["As", "4i", 0.1732, 0, 0.6495], ["P", "2a", 0, 0, 0]], "relaxed_in": "r²SCAN+rVV10", "starting_structure": "a calculated one from the Alexandria database"}, "values": {"sites": {"Sn": {"isomer_shift_mm_per_s": 2.32, "quadrupole_splitting_mm_per_s": -0.43, "Vzz_1e21_V_per_m2": 4.93, "asymmetry": 0.52, "Vzz_axis": "towards a neighbouring P"}}}, "ground_state": {"method": "r²SCAN+rVV10", "program": "dft", "energy_above_hull_meV_per_atom": 81, "magnetic_order": "none"}, "notes_on_the_results": {"notes": ["By Löwdin's projections, Sn's valence shell holds 1.45 s and 2.24 p electrons, of which the p orbital along the axis of Vzz holds 0.70 electrons, and the two across it 0.77 each on average. These counts move charge from anions to cations, so they compare only between sites with like neighbours, and to about 0.03 electron. In our tests an imbalance of under 0.2 electron followed the gradient poorly. In a few test crystals an s electron was worth about +3.6 mm/s of shift, and a p electron −0.4."]}, "run_times": {"this_property": ["r²SCAN+rVV10 single point with electric field gradients, 2 runs (7 atoms): 18 s (960 k-points) and 34 s (2,100 k-points) on 16 vCPUs (Intel Xeon).", "r²SCAN+rVV10 single point (7 atoms, 432 k-points): 13 s on 16 vCPUs (Intel Xeon).", "Together these used 17 vCPU-minutes."]}}